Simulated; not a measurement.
{"formula": "Sc7Sb", "space_group": "Fm-3m", "property": "magnetic ground state among collinear orders", "method": {"name": "r²SCAN", "program": "dft", "known_error": "On metals with no moment on V to Ni or in an f shell in our tests, it told rightly whether a magnet has a net moment or is an antiferromagnet in 4 of 7, gave moments to 7 of 18 that have no magnetic order, and made weak magnets' moments several times too large. Its competing phases and elements may have used any of our builds. Put on one zero, their energies agreed within 0.13 meV per atom in nine of ten, but about one magnetic run in fifty ended in another state."}, "notes": ["The moments are spins alone, and a site's is that within a sphere whose radius is about 0.4 of its atom's shortest bond.", "A label such as Sc2 counts that element's sites, in the structure's order.", "The values with spin–orbit coupling rest on a further run, with no atom moved and the spins started along c. All the others leave it out.", "The polarisation is averaged over about 0.1 eV.", "r²SCAN can give a metal moments that are too large, or that the real one lacks, and can choose the wrong order."], "caution": "Some of these results are doubtful; see the notes after them.", "structure": {"cell": {"a": 9.15}, "sites": [["Sc", "4a", 0, 0, 0], ["Sc", "24d", 0, 0.25, 0.25], ["Sb", "4b", 0.5, 0.5, 0.5]], "relaxed_in": "r²SCAN", "starting_structure": "a calculated one from the Alexandria database"}, "values": {"magnetic_order": "ferromagnetic", "kind_of_order_is_decided_in_this_method": false, "net_moment_μB_per_formula_unit": 3.1, "magnetisation_T": 0.19, "site_moments_μB": {"Sc2": 0.37, "Sb": -0.04}, "spin_polarisation_at_fermi_level_percent": 12, "with_spin_orbit": {"sizes_of_spin_moments_μB": {"Sc": {"from": 0.01, "to": 0.36}}, "net_spin_moment_μB_per_formula_unit": 3.04}, "without_it_on_the_same_k_points": {"sizes_of_spin_moments_μB": {"Sc": {"from": 0.01, "to": 0.36}}, "net_spin_moment_μB_per_formula_unit": 3.04}, "list_of_orders": [{"order": "parallel spins", "energy_meV_per_magnetic_atom": 0}, {"order": "spins opposed in all of the other Sc2–Sc2 pairs at 5.60 Å (0.5 μB on only half of the Sc)", "energy_meV_per_magnetic_atom": 0.6}, {"order": "spins opposed in none of the bridged Sc2–Sc2 pairs at 4.58 Å and all of the other Sc2–Sc2 pairs at 4.58 Å (0.5 μB on only 1/3 of the Sc)", "energy_meV_per_magnetic_atom": 2.4}]}, "ground_state": {"method": "r²SCAN", "program": "dft", "energy_above_hull_meV_per_atom": 126}, "notes_on_the_results": {"notes": ["By their coarse meshes of k-points, the list's energies can be several meV off.", "The magnetic order is undecided, since the lowest states are too close to rank with confidence. One of them has opposed spins and no net moment, and the values are for another.", "This is the lowest state found from 12 collinear starts. The list's distances and energies, per magnetic atom, are from rougher runs with fewer k-points, on the structure relaxed from parallel spins. With the two compared states relaxed and with the full k-points, the best other state lies 1.8 meV per magnetic atom higher. The list leaves out further states, from +23 up. The atoms that count as magnetic here are 6/7 of the Sc."]}}